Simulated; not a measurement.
{"formula": "NaMgF3", "space_group": "Pm-3m", "property": "spin–orbit splittings at the band edges", "method": {"name": "r²SCAN with spin–orbit coupling", "program": "dft", "known_error": "In our tests on 11 semiconductors with no atom heavier than tellurium, r²SCAN's split-off energies were typically 5% under the measured ones (in Carrier and Wei, arXiv:cond-mat/0403409), while its gaps are usually too narrow, and its spin splittings have had only one test against measurement (Sakano et al., arXiv:1205.3005)."}, "notes": ["The bands, and so the gap, were made self-consistent with spin–orbit coupling, with no atom moved.", "The crystal has an inversion, which with time reversal keeps every level twofold, so no band's spins are split.", "The remaining notes are on the crystal's structure and ground state.", "A real form can lie above another if it is made at high pressure or temperature. DFT can also misrank two forms, as r²SCAN puts rutile above anatase, and hcp Co above bcc.", "The gap of a halide in r²SCAN is typically 25 to 35% too narrow, by our tests."], "values": {"r²SCAN_gap_without_the_coupling_eV": 7.07, "r²SCAN_gap_with_the_coupling_eV": 7.06, "valence_top_at": "R", "conduction_bottom_at": "Γ", "valence_split_off_energy_eV": 0.033, "valence_spin_splitting_meV": 0, "valence_spin_splitting_coefficient_α_eV_Å": 0, "conduction_spin_splitting_meV": 0, "conduction_spin_splitting_coefficient_α_eV_Å": 0}, "structure": {"cell": {"a": 3.887}, "sites": [["Na", "1a", 0, 0, 0], ["Mg", "1b", 0.5, 0.5, 0.5], ["F", "3c", 0, 0.5, 0.5]], "relaxed_in": "r²SCAN", "starting_structure": "a calculated one from the Materials Project"}, "ground_state": {"method": "r²SCAN", "program": "dft", "energy_above_hull_meV_per_atom": 50, "magnetic_order": "none"}, "notes_on_the_results": {"notes": ["Without the coupling, the valence edge at R is a threefold level. With it, the edge there is fourfold, counting spins, and a twofold level lies 33 meV lower, which is the split-off energy.", "Without the coupling, the conduction edge isn't a threefold level that lies clear of the other bands, so it gets no split-off energy.", "The remaining notes are on the crystal's structure and ground state.", "The crystal lies 50 meV per atom above another structure of this formula, a measured one (COD 9010943) in space group Pnma."]}, "run_times": {"this_property": ["r²SCAN+SOC single point with band energies (5 atoms, 256 k-points, with a search for the band edges over many further k-points): 5 s on 4 vCPUs (AMD EPYC)."]}}